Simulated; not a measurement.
{"material": "A free film of antipolar orthorhombic (Pbca) ZrO2 with (100) faces, 8 layers of cations thick, at its crystal's own lattice, bare", "series": ["A free film of ZrO2 with faces that come from the fluorite cube's {100}, 8 layers of cations thick, at its crystal's own lattice, bare. What changes is the phase and its face.", "A free film of antipolar orthorhombic (Pbca) ZrO2 with (100) faces, at its crystal's own lattice, bare. What changes is the thickness.", "A free film of a compound in the phase antipolar orthorhombic (Pbca) with (100) faces, 8 layers of cations thick, at its crystal's own lattice, bare. What changes is the compound."], "method": "Plane-wave PAW DFT in VASP 6.6.1, with static nuclei and a 600 eV cutoff, on a neutral periodic film of Zr16O32 with 14 Å of vacuum and a dipole correction. It was cut from the crystal's r²SCAN+rVV10 structure (indexed on a cell of 10.068, 5.263 and 5.085 Å at 90.0°, 90.0° and 90.0°), with a face of 5.085 × 5.263 Å at 90.0°. Energies are on a 2×2 k-mesh that is shifted off Γ. Levels are on a 2×2 one with Γ, which can miss a band's edge, and so are HSE06's energies, as differences from r²SCAN+rVV10's. One-shot HSE06 is HSE06's energy and levels on r²SCAN+rVV10's orbitals, without self-consistency. There is no vibrational energy, substrate or electrode. The learned potential PET-MAD, with an electrostatic term of ours, relaxed 154 arrangements of a face on 1 cut between the layers of cations, with the inside held, and then 22 whole films. It also relaxed 28 starts made from the forms that like films take at another thickness or strain, in a smaller cell or in a like compound. With steps from PET-MAD, r²SCAN+rVV10 relaxed 2 structures, and this is the lowest that keeps the phase. The others ended +0.13 eV from it. No larger cell was searched, and no other phase unless this film or a like one fell into it. Every atom was free, with no symmetry. The other functionals' values are single points on that structure and on its crystal's. By our own marks, a film keeps its phase if at most a twentieth of its middle layers' bonds break, as few are new, and as vectors they lie within 0.35 Å of the crystal's on average. A bond that moves by over 1.2 Å counts as broken.", "known_errors": ["r²SCAN+rVV10's bare surface energies, as means over Wulff shapes, against 17 measured on oxides, nearly all by calorimetry on powders: 28% off on average (our mark is 25%), and 7 are too large in size; the changes between them are 79% off (mark 50%), and 37 of 49 go the right way. This missed our marks. The measurements disagree too: monoclinic ZrO2 has 3.45 J/m² by its heat of solution (Radha et al., 2009), and 1.93 by that of adsorbing water (Drazin and Castro, 2015).", "r²SCAN+rVV10's shifts of the outer atoms, against 18 from diffraction on TiO2, Al2O3, MgO and ZnO: 64% off on average (our mark is 40%), and 12 are too large in size; 16 of 18 have the right sign. This missed our marks.", "The crystals' ionisation energies in HSE06, one-shot or self-consistent, against 9 from photoemission on oxides and GaN: 7% off on average (our mark is 10%), and 3 are too large in size; the changes between them are 71% off (mark 50%), and 24 of 27 go the right way. This missed our marks.", "A search with twice the effort, from another seed, found a lower form, by over 0.02 J/m², in 0 of 40 bare films that keep their phase. The largest gain was 0.00 J/m², or 0% of their mean surface energy.", "The records give the forms so found, but a film with no such start may have missed as much.", "In PBEsol, Quantum ESPRESSO's energies for each area differ from VASP's by 1.1% on average, in 82 of our bare films.", "On average over the 319 of our bare ZrO2 films that had both, one-shot HSE06 differs from self-consistent HSE06 by 0.2% in the energy for each area, +0.05 eV (+0.6%) in the ionisation energy and +0.12 eV (+2.4%) in the gap."], "thickness_at_the_crystal's_density_nm": 2.01, "r²SCAN+rVV10_phase": "Of the 68 bonds that its middle has as cut, it has broken 0, and it has made 0 new. As vectors they lie 0.02 Å from the crystal's. The coordination there is 6.9. So it keeps its phase.", "energies": {"about": "The film's energy over that of its crystal, for the area of its two faces, so it's their mean.", "surface_energy_J_per_m2": {"r²SCAN+rVV10": 2.117, "r²SCAN": 1.876, "PBEsol": 1.726, "LDA": 1.951, "one-shot HSE06": 1.754, "HSE06": 1.751, "spread_as_percent_of_the_main_value": 18}, "the_compound's_usual_phase": "monoclinic (P2₁/c)", "the_film's_energy_over_that_phase's_crystal_meV_per_cation": {"r²SCAN+rVV10": 463.0, "r²SCAN": 431.4, "PBEsol": 401.4, "LDA": 433.8, "one-shot HSE06": 420.8, "HSE06": 420.7}, "its_own_crystal's_part_of_that_meV_per_cation": {"r²SCAN+rVV10": 21.0, "r²SCAN": 39.8, "PBEsol": 41.0, "LDA": 26.4, "one-shot HSE06": 54.5, "HSE06": 55.1}}, "r²SCAN+rVV10_stress": {"about": "The film's stress beyond its crystal's, as the mean of its two faces. It's positive where a face would shrink, and x is along the cell's first axis.", "surface_stress_N_per_m": {"xx": -2.3, "yy": 0.74, "xy": 0.01}}, "levels_eV": {"the_top's_vacuum_over_the_bottom's": {"r²SCAN+rVV10": 0.0, "r²SCAN": 0.0, "PBEsol": 0.0, "LDA": 0.0, "HSE06": 0.0}, "about_the_edges": "Against the vacuum beside each face. The film's own edges are its last filled and first empty levels, wherever in the film they lie. The crystal's edges are those of the bulk, placed by the mean potential at the middle layers' cations, so they leave out surface states and confinement.", "the_film's_own_edges": {"r²SCAN+rVV10": {"top": {"ionisation_energy": 7.39, "electron_affinity": 3.33}, "bottom": {"ionisation_energy": 7.39, "electron_affinity": 3.33}, "gap": 4.06}, "one-shot HSE06": {"top": {"ionisation_energy": 8.13, "electron_affinity": 2.87}, "bottom": {"ionisation_energy": 8.13, "electron_affinity": 2.87}, "gap": 5.26}, "HSE06": {"top": {"ionisation_energy": 8.11, "electron_affinity": 2.96}, "bottom": {"ionisation_energy": 8.1, "electron_affinity": 2.95}, "gap": 5.15}}, "the_crystal's_edges": {"r²SCAN+rVV10": {"top": {"ionisation_energy": 7.75, "electron_affinity": 3.39}, "bottom": {"ionisation_energy": 7.74, "electron_affinity": 3.39}, "gap": 4.35}, "one-shot HSE06": {"top": {"ionisation_energy": 8.5, "electron_affinity": 2.93}, "bottom": {"ionisation_energy": 8.5, "electron_affinity": 2.92}, "gap": 5.57}, "HSE06": {"top": {"ionisation_energy": 8.5, "electron_affinity": 3.02}, "bottom": {"ionisation_energy": 8.5, "electron_affinity": 3.02}, "gap": 5.48}}}, "r²SCAN+rVV10_structure": {"about": "Coordinations are Hoppe's effective ones, with their weighted bond lengths. An anion's charge is Bader's, with its hydrogens'. A face's anions are those down to 1.2 Å under its outer layer of cations.", "space_group_within_0.05_A": "Pca2_1", "its_cut_leaves_two_like_faces": true, "the_crystal": {"coordination": 6.8, "bond_A": 2.151, "bader_charge_e": 2.68, "anions": ["8 O on 3 cations at 2.12 Å, -1.33 e", "8 O on 4 cations at 2.19 Å, -1.35 e"]}, "layers_of_cations_from_the_top": {"coordination": [5.4, 6.8, 6.9, 6.8, 6.8, 6.9, 6.8, 5.4], "bond_A": [2.088, 2.147, 2.154, 2.151, 2.151, 2.154, 2.147, 2.088], "bader_charge_e": [2.58, 2.67, 2.68, 2.68, 2.68, 2.68, 2.67, 2.58]}, "spacings_between_them_A": [2.276, 2.716, 2.325, 2.711, 2.325, 2.716, 2.276], "their_changes_from_the_crystal's_percent": [-2.1, 0.2, 0.0, 0.0, 0.0, 0.2, -2.1], "each_face's_anions_and_any_foreign_ones_inside": {"top": ["2 O on 2 cations at 1.99 Å, -1.23 e", "2 O on 4 cations at 2.23 Å, -1.37 e"], "bottom": ["2 O on 2 cations at 1.99 Å, -1.23 e", "2 O on 4 cations at 2.23 Å, -1.37 e"]}, "cell_A": [[5.085, 0.0, 0.0], [0.0, 5.263, 0.0], [0.0, 0.0, 33.3]], "fractional_positions": {"O": "0.4092 0.1577 0.7902; 0.9091 0.3462 0.7902; 0.4930 0.7318 0.7355; 0.9930 0.7719 0.7355; 0.5046 0.2545 0.7173; 0.0046 0.2492 0.7173; 0.1251 0.6275 0.6635; 0.6251 0.8762 0.6635; 0.6296 0.3789 0.6388; 0.1296 0.1248 0.6388; 0.4967 0.7639 0.5825; 0.9967 0.7398 0.5825; 0.5005 0.2412 0.5687; 0.0005 0.2626 0.5687; 0.8686 0.8775 0.5122; 0.3686 0.6263 0.5122; 0.3687 0.1262 0.4878; 0.8687 0.3774 0.4878; 0.0005 0.7625 0.4313; 0.5005 0.7411 0.4313; 0.9967 0.2397 0.4175; 0.4968 0.2638 0.4175; 0.1298 0.6247 0.3612; 0.6297 0.8787 0.3612; 0.1253 0.1273 0.3365; 0.6253 0.3760 0.3365; 0.0049 0.7490 0.2826; 0.5049 0.7542 0.2826; 0.9933 0.2717 0.2645; 0.4933 0.2315 0.2645; 0.4094 0.6573 0.2098; 0.9093 0.8458 0.2098", "Zr": "0.7356 0.0667 0.7604; 0.2356 0.4369 0.7604; 0.7489 0.5454 0.6921; 0.2489 0.9583 0.6921; 0.7523 0.0381 0.6105; 0.2523 0.4658 0.6105; 0.2452 0.9671 0.5407; 0.7452 0.5365 0.5407; 0.7452 0.0364 0.4593; 0.2452 0.4670 0.4593; 0.2524 0.9657 0.3895; 0.7523 0.5380 0.3895; 0.2491 0.4581 0.3079; 0.7491 0.0452 0.3079; 0.2359 0.9367 0.2396; 0.7359 0.5664 0.2396"}}, "run_times": ["a crystal's r²SCAN+rVV10 relaxation in VASP, with steps from PET-MAD, 2 runs (12 to 24 atoms): 274 to 554 s each on 16 vCPUs (AMD EPYC).", "a search of the faces with the learned potential PET-MAD, 2 runs (48 atoms): 158 to 494 s each on 16 vCPUs (AMD EPYC).", "a film's r²SCAN+rVV10 relaxation in VASP, with steps from PET-MAD, 2 runs (48 atoms): 491 to 632 s each on 16 vCPUs (AMD EPYC).", "relaxations with the learned potential PET-MAD, 4 runs (48 atoms): 46 to 49 s each on 8 vCPUs (AMD EPYC).", "a film's single points in VASP, in r²SCAN+rVV10, r²SCAN, PBEsol and the LDA, with Bader's charges by critic2 (48 atoms): 1,076 s on 16 vCPUs (AMD EPYC).", "a film's one-shot HSE06 single point in VASP, after one in r²SCAN+rVV10 (48 atoms): 572 s on 16 vCPUs (Intel Xeon).", "a film's HSE06 single point in VASP, after one in r²SCAN+rVV10 (48 atoms): 4,716 s on 32 vCPUs (Intel Xeon).", "a crystal's single points in VASP, in r²SCAN+rVV10, r²SCAN, PBEsol and the LDA, with Bader's charges by critic2 (24 atoms): 333 s on 8 vCPUs (AMD EPYC).", "a crystal's one-shot HSE06 single point in VASP, after one in r²SCAN+rVV10, 2 runs (24 atoms): 216 to 330 s each on 16 vCPUs (AMD EPYC).", "a crystal's HSE06 single point in VASP, after one in r²SCAN+rVV10, 3 runs (12 to 24 atoms): 1,148 to 4,087 s each on 32 vCPUs (AMD EPYC).", "a crystal's single points in VASP, in r²SCAN+rVV10, r²SCAN, PBEsol and the LDA, with Bader's charges by critic2, 2 runs (12 to 24 atoms): 179 to 523 s each on 16 vCPUs (AMD EPYC).", "a crystal's one-shot HSE06 single point in VASP, after one in r²SCAN+rVV10 (12 atoms): 197 s on 8 vCPUs (AMD EPYC)."]}